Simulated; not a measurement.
{"material": "CdI₂-type ZnBr₂ on SnSe₂, antiparallel", "series": ["One layer on SnSe₂, antiparallel, on a common lattice: the upper layer changes", "CdI₂-type ZnBr₂ on one layer, antiparallel, on a common lattice: the lower layer changes"], "method": "Plane-wave PAW DFT in VASP, with static nuclei and a dipole correction, for a free-standing stack. It's relaxed in r²SCAN+rVV10 at 480 eV and 12×12 k-points, and again in each of rev-vdW-DF2, optB86b-vdW and LDA, on that method's own lattice. The layers are strained to one lattice, at which their tensions cancel, so there is no moiré. HSE06-D3(BJ) gives single points on the r²SCAN+rVV10 structures, at 350 eV and 9×9 k-points. Levels are generalised Kohn–Sham ones, on the mesh and the lines of symmetry, or for HSE06 on its mesh and at the main method's edges and valleys. Spin–orbit coupling is left out unless it's named, and starts with spin were tried in r²SCAN+rVV10. Each layer's type of structure is assumed, and it may never have been made in that form. The whole upper layer is shifted along the cell's long diagonal, and at each shift only its mean place in the plane is held. Each stacking keeps its symmetry, which in the hollows is threefold. Barriers and stresses are read from a Fourier series through those energies and slopes. Real bilayers switch by moving their walls, so the barrier gives no coercive field. The FFT grids are set by hand, so that compared runs share them, and VASP warns wherever one is under its accurate size.", "definitions": "In the eclipsed stacking the facing anions lie over each other, and the hollow ones are a third and two thirds of the cell's long diagonal from it. A stacking's letters are its planes' sites from the bottom, with capitals for the anions and a space between layers. Two layers are parallel if the sites run the same way from the first plane of each to its second. The binding energy is against the layers alone on the same lattice, per area of one interface, and a spacing is between the facing planes of atoms. The potential's step is the electrostatic potential in the vacuum above less that below, and so is positive where the dipole points up. An electron's vacuum level is that much higher below than above. The polarisation is the dipole per area, which is ε₀ times the step. The moved electrons are those that cross the middle of a gap as the layers are put together.", "known_errors": ["Against measurements, r²SCAN+rVV10's mean absolute error, as a share of their mean, is 16% for the steps of BN's and four dichalcogenides' parallel stacks of 2 to 6 layers (chiefly Wang et al., arXiv:2108.07659, and Cao et al., arXiv:2407.20303; 14 values, mostly too low; 18% in changes between like cases, with 13 of 16 the right way; mark met); 2.8% for a BN bilayer's steps up to 1.7 GPa (arXiv:2609.30491; 5 values, mostly too high; 13% in changes between like cases, with 10 of 10 the right way; mark met); 6% for the splittings at K between the layers of WSe₂ (2 values; 36% in changes between like cases, with 1 of 1 the right way; mark met); 7% for bilayers' shear modes (10 values, mostly too low; 29% in changes between like cases, with 4 of 4 the right way; mark met); 6% for their breathing modes (7 values, mostly too low; 48% in changes between like cases, with 5 of 5 the right way; mark met); 51% for a shear wall's width in WS₂ (Weston et al., arXiv:1911.12664, who don't define it; 1 value, too high; mark missed); 0.3% for hexagonal layers' lattice constants, against their bulk crystals' (11 values, mostly too high; 2.2% in changes between like cases, with 53 of 53 the right way; mark met); 1.6% for the distances between layers' middles, against their bulk crystals' (13 values, mostly too high; 3.4% in changes between like cases, with 67 of 67 the right way; mark met). The marks are our own, and were set beforehand.", "Barriers and binding energies weren't checked against measurements. In an early sample of these bilayers, the bridge's energy differs from the RPA's by 6% (40 cases, and 30% at worst) in r²SCAN+rVV10, and by 77% (40 cases, mostly above, and 124% at worst) in HSE06-D3(BJ). Neither the RPA nor HSE06-D3(BJ) has its own spacings, on which that energy depends steeply.", "The LDA has no long-range dispersion. Its binding energies in an early sample of bilayers differ from r²SCAN+rVV10's by 34% (144 cases, mostly below, and 50% at worst).", "In an early sample, Quantum ESPRESSO differs from VASP by 7% (47 cases, mostly below, and at worst −9.9 against +1.9 mV) in the step, and 11% (56 cases, mostly below, and 18% at worst) in the bridge's energy. Each such percentage is the sum of the differences' sizes over the sum of the values'. A later case can differ by more than the sample's worst.", "A Janus layer's own step differs between the codes through Quantum ESPRESSO's potentials, which were made for PBE. In one MoSSe layer its step is 11% under VASP's with PseudoDojo's and 5% over with SG15's, while harder potentials move VASP's by under 2%.", "Band edges and gaps weren't checked against measurements. These methods' gaps, HSE06's included, are usually under a free layer's quasiparticle gap."], "doubts": ["Some of these results are doubtful; see the notes after them."], "layers_from_the_bottom": [{"layer": "SnSe₂", "structure": "octahedral (T)", "r²SCAN+rVV10": {"own_lattice_constant_A": 3.816, "strain_percent": -0.98, "size_of_its_own_step_V": 0.0}}, {"layer": "CdI₂-type ZnBr₂", "structure": "octahedral (T)", "r²SCAN+rVV10": {"own_lattice_constant_A": 3.724, "strain_percent": 1.46, "size_of_its_own_step_V": 0.0}}], "symmetry": "The two hollow stackings aren't related by symmetry, so they can differ in energy, and their dipoles needn't be opposite.", "lattice_constant_A": {"r²SCAN+rVV10": 3.778, "rev-vdW-DF2": 3.799, "optB86b-vdW": 3.791, "LDA": 3.721}, "binding_energy_in_the_lower_hollow_meV_per_A2": {"r²SCAN+rVV10": 13.72, "LDA": 8.92}, "stackings": {"first hollow": {"sites": "AbC AcB", "spacing_A": {"r²SCAN+rVV10": 3.265, "rev-vdW-DF2": 3.179, "optB86b-vdW": 3.182, "LDA": 3.057}, "potential's_step_mV": {"r²SCAN+rVV10": 99.9, "rev-vdW-DF2": 127.9, "optB86b-vdW": 126.9, "LDA": 160.6, "HSE06-D3(BJ)": 85.6}, "upward_force_left_on_the_upper_layer_eV_per_A_per_cell": {"HSE06-D3(BJ)": -0.066}, "electrons_moved_up_1e12_per_cm2": {"r²SCAN+rVV10": [-2.81]}, "shear_mode_of_rigid_layers_per_cm": {"r²SCAN+rVV10": 13.7, "optB86b-vdW": 14.3, "LDA": 15.1}, "breathing_mode_of_rigid_layers_per_cm": {"r²SCAN+rVV10": 26.8, "rev-vdW-DF2": 27.5, "optB86b-vdW": 27.7, "LDA": 28.4}, "gap_eV": {"r²SCAN+rVV10": 1.075, "rev-vdW-DF2": 0.677, "rev-vdW-DF2 with spin–orbit coupling": 0.614, "optB86b-vdW": 0.689, "LDA": 0.654, "HSE06": 1.444}, "valence_and_conduction_edges_against_the_vacuum_above_eV": {"r²SCAN+rVV10": [-6.144, -5.069], "rev-vdW-DF2": [-5.936, -5.26], "rev-vdW-DF2 with spin–orbit coupling": [-5.857, -5.242], "optB86b-vdW": [-5.884, -5.195], "LDA": [-5.817, -5.163], "HSE06": [-6.36, -4.916]}, "their_places": {"r²SCAN+rVV10": ["0.24 of the way from Γ to M, with 100% and 0% on the layers from the bottom", "M, with 98% and 2% on the layers from the bottom"], "rev-vdW-DF2 with spin–orbit coupling": ["Γ, with 100% and 0% on the layers from the bottom", "M, with 97% and 3% on the layers from the bottom"], "HSE06": ["0.24 of the way from Γ to M, with 100% and 0% on the layers from the bottom", "M, with 98% and 2% on the layers from the bottom"]}}, "second hollow": {"sites": "AbC BaC", "energy_over_the_first_hollow_meV_per_cell": {"r²SCAN+rVV10": 1.84, "LDA": 3.82, "HSE06-D3(BJ)": 1.75}, "spacing_A": {"r²SCAN+rVV10": 3.268, "rev-vdW-DF2": 3.181, "optB86b-vdW": 3.184, "LDA": 3.06}, "potential's_step_mV": {"r²SCAN+rVV10": 88.9, "rev-vdW-DF2": 99.3, "optB86b-vdW": 98.3, "LDA": 128.3, "HSE06-D3(BJ)": 76.1}, "upward_force_left_on_the_upper_layer_eV_per_A_per_cell": {"HSE06-D3(BJ)": -0.066}, "electrons_moved_up_1e12_per_cm2": {"r²SCAN+rVV10": [-2.46]}, "shear_mode_of_rigid_layers_per_cm": {"r²SCAN+rVV10": 13.4, "optB86b-vdW": 14.1, "LDA": 14.7}, "breathing_mode_of_rigid_layers_per_cm": {"r²SCAN+rVV10": 26.4, "rev-vdW-DF2": 27.0, "optB86b-vdW": 27.2, "LDA": 27.5}, "gap_eV": {"r²SCAN+rVV10": 1.044, "rev-vdW-DF2": 0.634, "rev-vdW-DF2 with spin–orbit coupling": 0.572, "optB86b-vdW": 0.648, "LDA": 0.597, "HSE06": 1.417}, "valence_and_conduction_edges_against_the_vacuum_above_eV": {"r²SCAN+rVV10": [-6.156, -5.112], "rev-vdW-DF2": [-5.966, -5.332], "rev-vdW-DF2 with spin–orbit coupling": [-5.887, -5.315], "optB86b-vdW": [-5.914, -5.266], "LDA": [-5.852, -5.255], "HSE06": [-6.37, -4.953]}, "their_places": {"r²SCAN+rVV10": ["0.24 of the way from Γ to M, with 100% and 0% on the layers from the bottom", "M, with 99% and 1% on the layers from the bottom"], "rev-vdW-DF2 with spin–orbit coupling": ["Γ, with 100% and 0% on the layers from the bottom", "M, with 98% and 2% on the layers from the bottom"], "HSE06": ["0.24 of the way from Γ to M, with 100% and 0% on the layers from the bottom", "M, with 99% and 1% on the layers from the bottom"]}}, "bridge": {"sites": "midway between the hollows", "energy_over_the_first_hollow_meV_per_cell": {"r²SCAN+rVV10": 13.7, "LDA": 15.53, "HSE06-D3(BJ)": 18.16}, "spacing_A": {"r²SCAN+rVV10": 3.367, "LDA": 3.188}, "potential's_step_mV": {"r²SCAN+rVV10": 82.9, "LDA": 127.5, "HSE06-D3(BJ)": 71.0}, "upward_force_left_on_the_upper_layer_eV_per_A_per_cell": {"HSE06-D3(BJ)": -0.062}}, "eclipsed": {"sites": "AbC CbA", "energy_over_the_first_hollow_meV_per_cell": {"r²SCAN+rVV10": 63.08, "LDA": 58.07, "HSE06-D3(BJ)": 89.54}, "spacing_A": {"r²SCAN+rVV10": 3.888, "rev-vdW-DF2": 3.826, "optB86b-vdW": 3.816, "LDA": 3.761}, "potential's_step_mV": {"r²SCAN+rVV10": 39.9, "rev-vdW-DF2": 60.0, "optB86b-vdW": 61.6, "LDA": 63.6, "HSE06-D3(BJ)": 37.9}, "upward_force_left_on_the_upper_layer_eV_per_A_per_cell": {"HSE06-D3(BJ)": -0.056}}}, "sliding_between_the_hollows": {"change_in_the_step_from_the_first_to_the_second_mV": {"r²SCAN+rVV10": -11.0, "rev-vdW-DF2": -28.6, "optB86b-vdW": -28.5, "LDA": -32.3, "HSE06-D3(BJ)": -9.5}, "half_the_change_in_polarisation_pC_per_m": {"r²SCAN+rVV10": 0.049, "rev-vdW-DF2": 0.127, "optB86b-vdW": 0.126, "LDA": 0.143, "HSE06-D3(BJ)": 0.042}, "methods_agree_on_that_change's_sign": "yes", "methods_agree_on_the_lower_hollow": "yes", "barrier_from_the_lower_hollow_meV_per_cell": {"r²SCAN+rVV10": 13.73, "LDA": 15.63}, "barrier_from_the_lower_hollow_meV_per_A2": {"r²SCAN+rVV10": 1.111, "LDA": 1.303}, "barrier_from_the_higher_hollow_meV_per_cell": {"r²SCAN+rVV10": 11.9, "LDA": 11.81}, "largest_shear_stress_out_of_the_lower_hollow_MPa": {"r²SCAN+rVV10": 253.0, "LDA": 291.0}}, "r²SCAN+rVV10_along_the_long_diagonal": {"shift_from_the_eclipsed_stacking_A": [0.0, 1.091, 2.181, 2.727, 3.272, 3.818, 4.363, 5.454], "energy_meV_per_cell": [63.08, 39.42, 0.0, 7.53, 13.7, 8.76, 1.84, 39.89], "spacing_A": [3.888, 3.617, 3.265, 3.325, 3.367, 3.327, 3.268, 3.62], "potential's_step_mV": [39.9, 62.2, 99.9, 92.8, 82.9, 86.3, 88.9, 58.4]}, "r²SCAN+rVV10_structure_in_the_first_hollow": {"cell_A": [[3.2722, -1.8892, 0.0], [3.2722, 1.8892, 0.0], [0.0, 0.0, 24.0]], "fractional_positions": {"Se": "0.0000 0.0000 0.3048; 0.6667 0.6667 0.4375", "Sn": "0.3333 0.3333 0.3711", "Br": "0.0000 0.0000 0.5735; 0.3333 0.3333 0.6952", "Zn": "0.6667 0.6667 0.6343"}}, "notes_on_the_results": {"doubts": ["In r²SCAN+rVV10 a smooth curve misses the calculated energies or slopes by over 5% of the barrier, so what is read from that curve is rough. r²SCAN+rVV10's curve is instead drawn through its energies alone, since its forces can ripple across the FFT grid."]}, "run_times": ["r²SCAN+rVV10 relaxation in VASP, 12 runs (3 atoms): 83 to 543 s each on 8 vCPUs (AMD EPYC, Intel Xeon).", "r²SCAN+rVV10 relaxation in VASP, 8 runs (6 atoms): 427 to 1,394 s each on 16 vCPUs (AMD EPYC, Intel Xeon).", "r²SCAN+rVV10 single point and bands in VASP, 2 runs (6 atoms): 312 to 339 s each on 16 vCPUs (AMD EPYC, Intel Xeon).", "r²SCAN+rVV10 single points in VASP, 2 runs (6 atoms): 668 to 676 s each on 16 vCPUs (Intel Xeon).", "rev-vdW-DF2 relaxation in VASP, 13 runs (3 to 6 atoms): 45 to 323 s each on 8 vCPUs (AMD EPYC, Intel Xeon).", "rev-vdW-DF2 relaxation in VASP, 5 runs (6 atoms): 212 to 615 s each on 16 vCPUs (AMD EPYC, Intel Xeon).", "rev-vdW-DF2 single point and bands in VASP, 2 runs (6 atoms): 111 to 124 s each on 16 vCPUs (AMD EPYC).", "rev-vdW-DF2 single point and bands with spin–orbit coupling in VASP, 2 runs (6 atoms): 440 to 544 s each on 32 vCPUs (AMD EPYC, Intel Xeon).", "rev-vdW-DF2 single points in VASP, 2 runs (6 atoms): 461 to 495 s each on 8 vCPUs (AMD EPYC).", "optB86b-vdW relaxation in VASP, 13 runs (3 to 6 atoms): 34 to 435 s each on 8 vCPUs (AMD EPYC, Intel Xeon).", "optB86b-vdW relaxation in VASP, 5 runs (6 atoms): 196 to 677 s each on 16 vCPUs (AMD EPYC).", "optB86b-vdW single point and bands in VASP, 2 runs (6 atoms): 86 to 173 s each on 16 vCPUs (AMD EPYC).", "optB86b-vdW single points in VASP, 2 runs (6 atoms): 581 to 582 s each on 8 vCPUs (AMD EPYC).", "LDA relaxation in VASP, 13 runs (3 to 6 atoms): 20 to 272 s each on 8 vCPUs (AMD EPYC).", "LDA relaxation in VASP, 5 runs (6 atoms): 293 to 649 s each on 16 vCPUs (AMD EPYC).", "LDA single point and bands in VASP, 2 runs (6 atoms): 66 to 87 s each on 16 vCPUs (AMD EPYC, Intel Xeon).", "LDA single points in VASP, 2 runs (6 atoms): 309 to 832 s each on 8 vCPUs (AMD EPYC, Intel Xeon).", "HSE06-D3(BJ) single point in VASP, 4 runs (6 atoms): 893 to 2,275 s each on 32 vCPUs (AMD EPYC, Intel Xeon).", "r²SCAN+rVV10 single points with spin in VASP, 2 runs (6 atoms): 558 to 667 s each on 16 vCPUs (AMD EPYC, Intel Xeon).", "r²SCAN+rVV10 single points of the layers, together and alone, in VASP, 2 runs (6 atoms): 269 to 287 s each on 16 vCPUs (AMD EPYC, Intel Xeon).", "r²SCAN+rVV10 relaxation in VASP (6 atoms): 556 s on 32 vCPUs (Intel Xeon)."]}